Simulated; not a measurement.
{"formula": "AuTeI", "space_group": "P2_1/c", "property": "relaxed structure and ground state", "method": {"name": "OFR2", "program": "VASP 6.6.1", "in_general": "The crystal is relaxed with density functional theory in VASP, a plane-wave PAW code, using OFR2, a meta-GGA functional that takes the density's Laplacian in place of the orbitals' kinetic energy, with spin. DFT starts from a learned potential's guess (PET-MAD or PET-OMat) where that lies near the starting structure, and from the starting structure too where the guess goes far. A few collinear magnetic orders are tried wherever a moment survives, and the relaxation keeps the starting symmetry unless such an order lowers it. All this is at 0 K, for perfectly ordered crystals, without zero-point energy, spin–orbit coupling, a Hubbard U or long-range dispersion forces. VASP gives the energies, forces and stresses, and our own optimiser moves the atoms and the cell, with the stress corrected for the finite cutoff. In our tests 14 of 17 magnets with up to four atoms gave a result, for 4 to 38 core-hours each, and most larger ones hadn't after three hours on 16 CPUs. Its stress missed its energy's slope by enough to move the volumes of elemental H, Mn and Fe by 4 to 5%, and its forces on Zr were noisy by up to 0.08 eV/Å. Two elements that it doesn't take here converged in it to energies that seem too low by over 0.1 eV per atom, and a compound could do the same.", "caveats": ["Spin–orbit coupling, which is left out, may narrow this gap. In our tests on 207 iodides, pooled over methods from PBE and r²SCAN to hybrids and G₀W₀, it took 0.2 eV off the gap in the median, and up to 0.5.", "In our tests this functional took one or more elements, which it isn't run on, to energies that seem too low by over 0.1 eV per atom. A compound could do the same."]}, "values": {"volume_Å3_per_atom": 33.12, "density_g_per_cm3": 7.55, "formation_energy_eV_per_atom": -0.133, "band_gap_eV": 0.98, "least_direct_gap_eV": 1.06, "magnetic_order": "none"}, "structure": {"cell": {"a": 7.337, "b": 7.723, "c": 7.282, "beta": 105.6}, "sites": [["Au", "4e", 0.0349, 0.1348, 0.2685], ["Te", "4e", 0.1711, 0.6389, 0.9845], ["I", "4e", 0.318, 0.0833, 0.1052]], "relaxed_in": "OFR2", "starting_structure": "a measured one from the Crystallography Open Database", "before_relaxation": {"space_group": "P2_1/c", "cell": {"a": 7.313, "b": 7.624, "c": 7.255, "beta": 106.26}, "sites": [["Au", "4e", 0.0346, 0.1395, 0.263], ["Te", "4e", 0.172, 0.6301, 0.991], ["I", "4e", 0.3242, 0.0857, 0.1108]]}}, "measured": ["Measured at an unlisted temperature: a = 7.313 Å, b = 7.624 Å, c = 7.255 Å and β = 106.26° (Fenner and Mootz, Journal of Solid State Chemistry, 1978; COD 1510182). The relaxed volume is 2.4% larger. In the measured cell, the relaxed fractional coordinates put every atom within 0.09 Å of its measured place."], "notes_on_the_results": {"notes": ["Relaxed AuTeI: space group P2_1/c, 12 atoms in the primitive cell, 33.12 Å³ per atom, 7.55 g/cm³", "Neighbours: Au has 3 Te (1 at 2.64, 1 at 2.66 and 1 at 2.69 Å) and 3 I (1 at 2.69, 1 at 3.51 and 1 at 3.63 Å) [AuTe₃I square, angles 78 to 99°]. Te has 3 Au (1 at 2.64, 1 at 2.66 and 1 at 2.69 Å). I has 3 Au (1 at 2.69, 1 at 3.51 and 1 at 3.63 Å). The shortest Au–Au distance is 3.90 Å.", "The strongest bonds, judged by their lengths, form layers, and the shortest contact between those is I–I at 3.65 Å.", "DFT ends in this structure both from the starting structure and from a learned potential's guess.", "Formation energy: −0.133 eV per atom, from fcc Au (space group Fm-3m), trigonal Te (space group P3_121) and solid I₂ (space group Cmce).", "Magnetism: no moments survive from a start with parallel spins.", "Band gap (OFR2): 0.98 eV, indirect, from the zone-boundary point k = (0.5, 0, 0) to a point near k = (0, 0.4, 0). The least direct gap is 1.06 eV, at a point near k = (0, 0.38, 0.08). Spin–orbit coupling, which is left out, may narrow this gap. In our tests on 207 iodides, pooled over methods from PBE and r²SCAN to hybrids and G₀W₀, it took 0.2 eV off the gap in the median, and up to 0.5. Here k is in the reciprocal axes of the conventional cell."]}, "run_times": {"this_calculation": ["VASP, OFR2 single point, 2 runs (12 atoms, 16 k-points, spin-polarised, light settings): 4.4 to 10 min each on 4 vCPUs (Intel Xeon).", "The learned potential PET-OMat, finite-difference Hessian to precondition DFT's relaxation, 3 runs (12 atoms): 11 s each on 4 vCPUs (AMD EPYC), summing to 33 s.", "VASP, OFR2 relaxation, with its SCF unconverged (12 atoms, 16 k-points): 21 min on 16 vCPUs (AMD EPYC).", "VASP, check of an input that wasn't run, unfinished: 1 s on 16 vCPUs (AMD EPYC).", "VASP, OFR2 relaxation, 3 runs (12 atoms): from 8.3 min (8 k-points, 5 steps) to 50 min (16 k-points, 8 steps) on 16 vCPUs, summing to 68 min.", "VASP, OFR2 single point with band energies (12 atoms, 24 k-points, bands at 239 k-points): 14 min on 16 vCPUs (AMD EPYC).", "Together these used 28 vCPU-hours."]}}